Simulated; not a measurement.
{"formula": "Y6MoO12", "space_group": "R-3", "property": "barrier to an ion's migration", "of": {"ion": "O", "charge": -2, "mechanism": "vacancy", "path": "the easiest"}, "method": {"name": "r²SCAN in a supercell, on paths from nudged elastic bands in the learned potential PET-MAD", "program": "The DFT code, with UPET 0.3.1 and ASE 3.30 for the paths", "known_error": "For doubly charged ions in crystals without moments we have compared only four barriers with measurements, which plain r²SCAN missed by 0.1 to 0.3 eV, three of them too low."}, "notes": ["The barrier is the least energy, above the lowest form of one isolated vacancy, at which the hops that were found join into an endless path. The energy to make the vacancy, its binding to other defects, and zero-point motion are left out.", "The supercell has 57 atoms and repeats every 9.3 Å, with the crystal's lattice held. The vacancy is made by removing O²⁻, against a uniform background charge, so no polaron goes with it.", "The potential's own values come from structures that the learned potential PET-MAD relaxed and DFT didn't. The potential was trained on r²SCAN, and has no notion of charge.", "An element's sites are numbered in the order in which the structure lists them.", "Fixed settings of the search for hops, unless a run says otherwise: BFGS relaxes the defect's forms to 0.015 eV/Å or for 150 steps, whichever comes first. A band starts with 5 to 9 images between its ends, and has springs of 1 eV/Å² and the improved tangent. FIRE moves it to 0.3 eV/Å or for 25 steps, and then, with its top image climbing and looser limits for the others, to 0.04 eV/Å or for 80 steps. A band that passes a resting place is split there. A top image that hasn't settled is then moved on its own, by BFGS. A hop is given up if its ends relax to other places, if over 0.12 eV/Å is left on its top image, or if an atom jumps over 2.2 Å between images. In a larger cell BFGS relaxes each form and saddle to 0.01 eV/Å or for 110 steps, with a saddle kept from moving along its band. Any band still running 120 minutes into the search is stopped, and so is any relaxation at 180 minutes.", "Fixed settings of DFT's correction of a hop: it takes up to 10 quasi-Newton steps, which start from the potential's force constants and move no atom over 0.2 Å. They end once the next is predicted to change the energy by under 0.02 eV, or 0.06 after the last that is allowed, and that change is added. A saddle whose first forces reach 0.15 eV/Å (rms) is also tested by a step off it, if any step is left.", "The remaining notes are on the crystal's structure and ground state.", "The gap in r²SCAN is typically 20 to 30% too narrow, by our tests."], "caution": "Some of these results are doubtful; see the notes after them.", "values": {"barrier_eV": 0.83, "path_crosses_the_crystal": "in all three directions", "hops_calculated_in_DFT": [{"between": "O2 and O2", "length_Å": 2.93, "saddle_above_the_lowest_form_eV": 0.83}], "energy_above_the_lowest_form_eV": {"O2": 0.0, "O1": 0.25}, "neighbours_of_the_moving_ion": {"at_the_limiting_saddle": "2 Y at 2.15 Å and 6 O at 2.86 to 3.15 Å", "nearest_other_atom_there": "Y at 2.88 Å", "nearest_Y_there_had_they_not_moved": "2.06 Å", "nearest_Y_when_it_is_on_its_lattice_site": "3 at 2.38 to 2.67 Å"}, "by_the_learned_potential_alone": {"barrier_without_size_correction_eV": 0.95, "energies_along_the_limiting_hop_without_size_correction_eV": [0.0, 0.27, 0.66, 0.95, 0.68, 0.29, 0.01], "limiting_hop_bows_by_Å": 0.2}}, "structure": {"cell": {"a": 9.75, "c": 9.326}, "sites": [["Y", "18f", 0.0424, 0.2551, 0.6439], ["Mo", "3a", 0, 0, 0], ["O", "18f", 0.032, 0.2235, 0.4003], ["O", "18f", 0.0382, 0.1828, 0.888]], "relaxed_in": "r²SCAN", "starting_structure": "a calculated one from the Materials Cloud three-dimensional crystals database, as copied in the data set Massive Atomic Diversity"}, "ground_state": {"method": "r²SCAN", "program": "dft", "energy_above_hull_meV_per_atom": 0, "magnetic_order": "none"}, "notes_on_the_results": {"notes": ["The barrier in all three directions came out 0.07 eV below that of the easiest path, which can't be so. The two calculations differ in their size corrections or in the hops that they took to DFT, and both are that unsure.", "As the potential relaxes it in this supercell, without DFT, the vacancy is lowest at O2. It is 0.09 eV higher at O1.", "The path also needs 1 other kind of hop, with a lower saddle, which this calculation left to the potential. The path that was followed crosses the crystal in the ab plane. With other hops, which only the potential followed here and puts no higher than the limiting one, a path crosses the crystal in all three directions.", "The barrier isn't corrected for the strain between the defect and its periodic copies, which is often worth 0.1 eV. The potential's correction, from a cell of 171 atoms (13.5 Å), wasn't applied, since its energies, on structures that it relaxed and DFT didn't, shift there against each other by up to 0.17 eV, which for an anion's vacancy may come from a change of its charge in the potential, and not from strain. By a sum over point charges, the charge's interaction with its copies makes the barrier too high by about 0.7 eV divided by the static permittivity, which wasn't calculated.", "On the potential's vacancy and saddle, r²SCAN found forces of 0.51 eV/Å (rms). Relaxing them in r²SCAN moved atoms by up to 0.09 Å. That took 2 steps for the vacancy and 3 steps for the saddle.", "Joining hops into one network in all three directions takes 0.76 eV with a size correction, by a calculation that rests partly on structures which only the potential relaxed.", "In the supercell the potential has 0.95 eV for the saddle that limits its own easiest path, and on the same structures, with no atom moved, a second potential, PET-OMat, has 0.99 eV.", "The search follows a limited number of forms and hops, and can miss a lower path. Of 14 candidate hops, 8 were followed to a saddle."]}, "run_times": {"this_property": ["The learned potential PET-MAD, relaxations and nudged elastic bands for a vacancy's hops (56 atoms, at least 8 paths, minima and saddles relaxed again with 170 atoms): 35 min on 16 vCPUs (AMD EPYC).", "The learned potential PET-MAD, finite-difference Hessian to precondition DFT's steps, 3 runs (56 atoms): 40 to 41 s each on 4 vCPUs (AMD EPYC), summing to 2.0 min.", "r²SCAN single point, 11 runs (56 atoms, 1 k-point, charged cell): 18 to 31 s each on 4 vCPUs (AMD EPYC), summing to 4.5 min.", "Together these used 9.7 vCPU-hours."]}}